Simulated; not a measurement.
{"formula": "LiIn2AsSe2", "space_group": "I-4m2", "property": "Bader charges", "method": {"name": "r²SCAN+rVV10, with Bader's analysis of the density", "program": "our DFT code", "known_error": "In our tests on over 100 crystals, our DFT code's and VASP's mean charges of an element differed by 0.01 e in the median, and by about 0.3 e at most, in perchlorates, where our DFT code's match a calculation with all the electrons."}, "notes": ["A Bader charge is not an oxidation state: in a salt it's usually smaller, and in an alloy it also counts how the atoms share the space.", "Our own script averages the atoms' charges, and gives any maximum of the density on a bond between two like atoms of a non-metal or metalloid to those atoms."], "caution": "The crystal's structure or ground state is in some doubt; see the notes after the results.", "structure": {"cell": {"a": 4.221, "c": 17.874}, "sites": [["Li", "2a", 0, 0, 0], ["In", "4e", 0, 0, 0.3361], ["As", "2c", 0, 0.5, 0.25], ["Se", "4f", 0, 0.5, 0.5775]], "relaxed_in": "r²SCAN+rVV10", "starting_structure": "a calculated one, made by putting other elements into a structure from the Materials Project or the Crystallography Open Database and relaxing it with the learned potential PET-OMat"}, "values": {"mean_charges_e": {"Li": 0.88, "In": 1.01, "As": -0.84, "Se": -1.03}, "mean_basin_volumes_Å3": {"Li": 3.7, "In": 22.2, "As": 32.2, "Se": 39.5}}, "ground_state": {"method": "r²SCAN+rVV10", "program": "our DFT code", "energy_above_hull_meV_per_atom": 8, "magnetic_order": "none"}, "notes_on_the_results": {"notes": ["The remaining notes are on the crystal's structure and ground state.", "At its size, the gap in r²SCAN+rVV10 is typically 20 to 40% too narrow, by our tests, and can be under half the real one."]}, "run_times": {"this_property": ["Our DFT code, r²SCAN+rVV10 single point with Bader charges (6 atoms, 243 k-points): 11 s on 4 vCPUs (AMD EPYC)."]}}